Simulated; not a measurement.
{"formula": "Ba4Sn5Ge2", "space_group": "P2/m", "property": "relaxed structure and formation energy", "method": {"name": "r²SCAN", "program": "dft", "known_error": "On alloys and other crystals with few anions or none in our tests, it missed measured formation enthalpies by 0.05 eV per atom and volumes by 1.5% on average. Its competing phases and elements may have used any of our builds. Put on one zero, their energies agreed within 0.13 meV per atom in nine of ten, but about one magnetic run in fifty ended in another state."}, "notes": ["A learned potential took the relaxation's first steps, and DFT finished it. No distortion of lower symmetry was looked for, except any that an order of spins or orbitals brings, so the crystal may be unstable against one.", "The values with spin–orbit coupling rest on a further run, with no atom moved. All the others leave it out.", "The hull is built from a list of measured and predicted phases of these elements, in the same method. Most of those were relaxed by a learned potential and then loosely by DFT, which in a few left the potential's cell as it was.", "The states at the Fermi level are averaged over about 0.1 eV.", "A label such as Ba1 counts that element's sites, in the structure's order.", "The formation energy is relative to bcc Ba, grey Sn and diamond Ge.", "Our list of phases has no other structure of this formula, so none was compared.", "r²SCAN puts grey tin, the reference for Sn, about 0.1 eV per atom too far below white tin, the metal (against the real difference in Mehl et al., arXiv:2010.07168). So a metal's formation energy can be about 0.1 eV too high for each Sn atom, as our fit to measured intermetallics also finds, with a wide scatter. That changes its energy above the hull only where elemental Sn is a competing phase."], "values": {"formation_energy_eV_per_atom": -0.632, "energy_above_hull_meV_per_atom": 74, "cohesive_energy_eV_per_atom": 3.56, "band_gap_eV": 0.0, "states_at_fermi_level_per_eV_per_atom": 0.51, "unenhanced_sommerfeld_coefficient_mJ_per_K2_per_mol_of_atoms": 1.21, "density_g_per_cm3": 5.71, "volume_Å3_per_atom": 34.07, "magnetic_order": "none", "formation_energy_with_spin_orbit_eV_per_atom": -0.634, "band_gap_with_spin_orbit_eV": 0.0, "states_at_fermi_level_with_spin_orbit_per_eV_per_atom": 0.51, "dimensions_of_bonding": 3, "is_polar": false, "nearest_neighbours_Å": {"Ge–Ge": 2.5, "Sn–Ge": 2.73, "Sn–Sn": 2.95, "Ba–Sn": 3.6}, "neighbours": {"Ba1": "6 Sn (2 at 3.64, 2 at 3.69 and 2 at 3.81 Å), 4 Ge (2 at 3.66 and 2 at 3.71 Å) and 5 Ba at 4.38 to 4.66 Å", "Ba2": "8 Sn (4 at 3.60, 2 at 3.65 and 2 at 3.76 Å), 2 Ge at 3.61 Å and 3 Ba (1 at 4.27, 1 at 4.38 and 1 at 4.40 Å)", "Sn1": "4 Sn (2 at 3.23 and 2 at 3.25 Å) and 4 Ba at 3.65 Å", "Sn2": "1 Ge at 2.73 Å, 2 Sn at 2.95 and 3.25 Å and 6 Ba (2 at 3.60, 2 at 3.69 and 2 at 3.81 Å)", "Sn3": "1 Ge at 2.76 Å, 2 Sn at 2.96 and 3.23 Å and 6 Ba (2 at 3.60, 2 at 3.64 and 2 at 3.76 Å)", "Ge": "1 Ge at 2.50 Å, 2 Sn at 2.73 and 2.76 Å and 6 Ba (2 at 3.61, 2 at 3.66 and 2 at 3.71 Å)"}, "lowest_mixture_of_other_formulas": [{"formula": "BaSn2", "space_group": "P-3m1", "share_of_atoms": 0.545, "formation_energy_eV_per_atom": -0.696, "structure_is_from": "the Materials Project"}, {"formula": "BaGe2", "space_group": "Pnma", "share_of_atoms": 0.273, "formation_energy_eV_per_atom": -0.631, "structure_is_from": "the Materials Project"}, {"formula": "BaSn", "space_group": "Cmcm", "share_of_atoms": 0.182, "formation_energy_eV_per_atom": -0.846, "structure_is_from": "the Materials Project"}], "energy_above_that_mixture_meV_per_atom": 74}, "structure": {"cell": {"a": 7.97, "b": 5.215, "c": 9.018, "beta": 90.83}, "sites": [["Ba", "2m", 0.2458, 0, 0.3786], ["Ba", "2m", 0.2792, 0, 0.8634], ["Sn", "1b", 0, 0.5, 0], ["Sn", "2n", 0.0815, 0.5, 0.6479], ["Sn", "2n", 0.3816, 0.5, 0.1251], ["Ge", "2n", 0.4226, 0.5, 0.6196]], "relaxed_in": "r²SCAN", "before_relaxation": {"source": "a calculated one from the Alexandria database", "space_group": "P2/m", "cell": {"a": 8.019, "b": 5.205, "c": 9.097, "beta": 90.54}, "sites": [["Ba", "2m", 0.2472, 0, 0.3809], ["Ba", "2m", 0.2803, 0, 0.8628], ["Sn", "1b", 0, 0.5, 0], ["Sn", "2n", 0.0785, 0.5, 0.6497], ["Sn", "2n", 0.3785, 0.5, 0.1252], ["Ge", "2n", 0.4216, 0.5, 0.6207]]}}, "notes_on_the_results": {"notes": ["No moments survive from a start with parallel spins."]}, "run_times": {"relaxation_and_ground_state": ["The learned potential PET-MAD, first guess at the structure, which DFT may not use (11 atoms): 13 s on 4 vCPUs (AMD EPYC).", "r²SCAN single point, 2 runs (11 atoms): 15 s (90 k-points, light settings) and 20 s (24 k-points, spin-polarised) on 4 vCPUs (AMD EPYC).", "r²SCAN single point, 2 runs (11 atoms): 9 s (90 k-points, spin-polarised, light settings) and 14 s (240 k-points) on 16 vCPUs (AMD EPYC).", "r²SCAN relaxation (11 atoms, 120 k-points, 6 steps): 16 s on 16 vCPUs (AMD EPYC).", "r²SCAN single point with band energies (11 atoms, 128 k-points, bands at 191 k-points): 22 s on 16 vCPUs (AMD EPYC).", "r²SCAN single point with density of states (11 atoms, 54 k-points, 432-point k-mesh for the density of states): 11 s on 16 vCPUs (AMD EPYC).", "r²SCAN+SOC single point with density of states (11 atoms, 54 k-points, 432-point k-mesh for the density of states): 44 s on 16 vCPUs (AMD EPYC).", "Together these used 34 vCPU-minutes."]}}